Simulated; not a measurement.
{"formula": "CaMgPt", "space_group": "P-62m", "property": "optical response and colour of a metal", "method": {"name": "r²SCAN", "program": "dft", "known_error": "In our tests on 21 metals, its reflectance near 633 nm missed the measured one by 4 percentage points in the median, but by 19 to 28 in copper, TiN and AuAl₂, and in an earlier test by 38 in VN."}, "notes": ["The spectrum is that of independent particles, without local fields or spin–orbit coupling. The free electrons' damping isn't calculated, but taken as 0.1 eV. The transitions between bands are smeared by 0.1 eV, and their lifetimes, which would smooth peaks and dips, are left out.", "A reflectance is a flat surface's at normal incidence, and the colour is that of its mirror reflection in daylight. They and ε are means over polarisations. The film is free-standing and has that mean ε, and the sunlight is AM1.5G. The sphere is far smaller than the wavelength, and a value for a range is a mean over photon energy. The dip is the lowest clear local minimum from 390 to 750 nm, and its place is only rough.", "The lowest plasmon is taken as the first energy at which ε₁ rises through zero with an ε₂ under 2, or under 5 if that zero is sharp. The strongest peak of energy loss can lie far higher. Over 8 eV ε₁ often grazes zero, so the plasmon can be many eV wide, and another zero could have counted. Its energy hasn't been tested against measurement."], "caution": "The crystal's structure or ground state is in some doubt; see the notes after the results.", "values": {"unscreened_plasma_energy_of_free_electrons_eV": 4.19, "least_unscreened_plasma_energy_over_polarisations_eV": 3.93, "polarisation_of_plasmon_and_onset": "none, as they are those of the mean ε", "lowest_plasmon_eV": 9.21, "interband_onset_eV": null, "reflectance_percent": {"450 nm": 50, "550 nm": 68, "633 nm": 65, "650 nm": 65}, "permittivity_at_633_nm": {"ε1": -11, "ε2": 18}, "dip_in_reflectance": {"wavelength_nm": 410, "reflectance_percent": 40}, "interband_ε2": {"0.5 eV": 51, "0.75 eV": 40, "1 eV": 28, "1.25 eV": 24, "1.5 eV": 28, "2 eV": 17, "3 eV": 6.8, "5 eV": 4.4}, "plasmonic_quality_−ε1/ε2_at_633_nm": 0.58, "colour_CIELAB": {"L*": 85, "a*": -6, "b*": 14, "C*": 15}, "sunlight_absorbed_by_an_opaque_piece_percent": 37, "daylight_through_a_10_nm_film_percent": 32, "width_of_hyperbolic_range_eV": 0.0, "absorption_of_a_small_sphere_in_water_um2_per_um3": {"400 to 700 nm": 28, "700 to 1350 nm": 5.4}, "mean_interband_ε2_from_800_to_2500_nm": 33}, "structure": {"cell": {"a": 7.269, "c": 4.241}, "sites": [["Ca", "3f", 0.414, 0, 0], ["Mg", "3g", 0.7558, 0, 0.5], ["Pt", "1a", 0, 0, 0], ["Pt", "2d", "1/3", "2/3", 0.5]], "relaxed_in": "r²SCAN", "starting_structure": "a calculated one from the Open Quantum Materials Database"}, "ground_state": {"method": "r²SCAN", "program": "dft", "energy_above_hull_meV_per_atom": 10, "magnetic_order": "none"}, "notes_on_the_results": {"notes": ["The free electrons' plasma energy is 4.19 eV (4.3 across c and 3.9 along c). The mean ε₁ first rises through zero at 1.27 eV, but with an ε₂ of 26 that is too damped to count as a plasmon. The lowest zero that is sharp, or has little loss, is the plasmon at 9.21 eV. By axis, the lowest plasmons are: 7.67 eV (a zero at 1.18 eV is too damped) across c and none under 8 eV (a zero at 0.79 eV is too damped) along c.", "Up to 8 eV, the mean ε₂ of the transitions between bands has local peaks of 30 at 1.4 eV, 8.6 at 3.3 eV and 3.6 at 6.2 eV. It is already over 1 at 0.3 eV, the lowest energy that is looked at, so no onset is given. A clear window, in which it stays under 1 just above the plasmon, is looked for only where the plasmon lies under 5 eV.", "At 633 nm, by axis, ε is −14 + 19i across c and −5.1 + 17i along c. Depending on the polarisation, it reflects 69% across c and 58% along c, a contrast of 11 points.", "Between 0.5 and 5 eV, a small sphere of it in water absorbs with its most prominent peak at 2.79 eV, where its cross-section for each volume is 52 μm² per μm³ and ε is −3.9 + 4.8i for the polarisation that absorbs most. By 5 eV that cross-section has risen further, to 119. The sphere's plasmon needs ε₁ near −3.5 and a small ε₂.", "From 2.75 eV to 3.26 eV, ε₁ is negative for one polarisation and positive for another, and that is the widest of several such stretches. But to count as hyperbolic it has to be larger in size than ε₂ in both, and no such range is 0.05 eV wide. Within that stretch it comes nearest at 3.08 eV, where ε is −1.6 + 6.4i across c and 2.0 + 9.5i along c.", "The remaining notes are on the crystal's structure and ground state.", "The crystal lies 10 meV per atom above another structure of this formula, one built by analogy with a form of CaMgPd, in space group Pnma."]}, "run_times": {"this_property": ["r²SCAN single point with independent-particle optics (9 atoms, 360 k-points, 145 bands, k·p interpolation between the k-points): 96 s on 4 vCPUs (AMD EPYC)."]}}